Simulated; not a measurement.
{"formula": "YCo2B2C", "space_group": "I4/mmm", "property": "optical response and colour of a metal", "method": {"name": "r²SCAN", "program": "dft", "known_error": "In our tests on 21 metals, its reflectance near 633 nm missed the measured one by 4 percentage points in the median, but by 19 to 28 in copper, TiN and AuAl₂, and in an earlier test by 38 in VN."}, "notes": ["The spectrum is that of independent particles, without local fields or spin–orbit coupling. The free electrons' damping isn't calculated, but taken as 0.1 eV. The transitions between bands are smeared by 0.1 eV, and their lifetimes, which would smooth peaks and dips, are left out.", "A reflectance is a flat surface's at normal incidence, and the colour is that of its mirror reflection in daylight. They and ε are means over polarisations. The film is free-standing and has that mean ε, and the sunlight is AM1.5G. The sphere is far smaller than the wavelength, and a value for a range is a mean over photon energy.", "These are the figures of the magnetic order that is given, and can change much with that order. The plasma energy and colour can be far off if the moments are false.", "The lowest plasmon is taken as the first energy at which ε₁ rises through zero with an ε₂ under 2, or under 5 if that zero is sharp. The strongest peak of energy loss can lie far higher. Over 8 eV ε₁ often grazes zero, so the plasmon can be many eV wide, and another zero could have counted. Its energy hasn't been tested against measurement.", "The remaining notes are on the crystal's structure and ground state.", "r²SCAN puts the magnetic metals Cr, Fe and Co too low in energy beside many of their compounds, so one that has been made can seem unstable, most of all where that element is among its competing phases.", "r²SCAN can give a metal moments that are too large, or that the real one lacks, and can choose the wrong order."], "values": {"unscreened_plasma_energy_of_free_electrons_eV": 3.19, "least_unscreened_plasma_energy_over_polarisations_eV": 2.71, "polarisation_of_plasmon_and_onset": "across c", "lowest_plasmon_eV": 19.36, "interband_onset_eV": null, "reflectance_percent": {"450 nm": 53, "550 nm": 58, "633 nm": 57, "650 nm": 56}, "permittivity_at_633_nm": {"ε1": 0.94, "ε2": 26}, "interband_ε2": {"0.5 eV": 23, "0.75 eV": 40, "1 eV": 30, "1.25 eV": 34, "1.5 eV": 29, "2 eV": 26, "3 eV": 10, "5 eV": 6.3}, "colour_CIELAB": {"L*": 81, "a*": -2, "b*": 4, "C*": 5}, "sunlight_absorbed_by_an_opaque_piece_percent": 43, "daylight_through_a_10_nm_film_percent": 20, "width_of_hyperbolic_range_eV": 0.0, "absorption_of_a_small_sphere_in_water_um2_per_um3": {"400 to 700 nm": 17, "700 to 1350 nm": 4.7}, "mean_interband_ε2_from_800_to_2500_nm": 33}, "structure": {"cell": {"a": 3.494, "c": 10.543}, "sites": [["Y", "2a", 0, 0, 0], ["Co", "4d", 0, 0.5, 0.25], ["B", "4e", 0, 0, 0.3575], ["C", "2b", 0, 0, 0.5]], "relaxed_in": "r²SCAN", "starting_structure": "a calculated one from the Materials Project"}, "ground_state": {"method": "r²SCAN", "program": "dft", "energy_above_hull_meV_per_atom": 31, "magnetic_order": "antiferromagnetic"}, "notes_on_the_results": {"notes": ["The free electrons' plasma energy is 3.19 eV (3.4 across c and 2.7 along c). The plasmon is given for light polarised across c, where the crystal conducts best. That polarisation's ε₁ first rises through zero at 0.48 eV, but with an ε₂ of 36 that is too damped to count as a plasmon. The lowest zero that is sharp, or has little loss, is the plasmon at 19.36 eV.", "Up to 8 eV, the mean ε₂ of the transitions between bands has a local peak of 40 at 0.8 eV. For light polarised across c, the ε₂ of the transitions between bands is already over 1 at 0.3 eV, the lowest energy that is looked at, so no onset is given. A clear window, in which it stays under 1 just above the plasmon, is looked for only where the plasmon lies under 5 eV.", "At 633 nm, by axis, ε is 2.7 + 22i across c and −2.6 + 34i along c. Depending on the polarisation, it reflects 53% across c and 63% along c, a contrast of 10 points.", "The absorption of a small sphere of it in water has no strong, clear peak between 0.5 and 5 eV, but rises to 55 μm² per μm³ by 5 eV. The sphere's plasmon needs ε₁ near −3.5 and a small ε₂.", "From 3.29 eV to 5.41 eV, ε₁ is negative for one polarisation and positive for another, and that is the widest of several such stretches. But to count as hyperbolic it has to be larger in size than ε₂ in both, and no such range is 0.05 eV wide. Within that stretch it comes nearest at 4.65 eV, where ε is 2.1 + 6.3i across c and −1.8 + 5.3i along c."]}, "run_times": {"this_property": ["r²SCAN single point with independent-particle optics (12 atoms, 726 k-points, 363-point k-mesh for the optics, 130 bands, k·p interpolation between the k-points, spin-polarised): 52 s on 16 vCPUs (AMD EPYC)."]}}